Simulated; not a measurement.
{"formula": "Rb2MgTe2", "space_group": "Ibam", "property": "lattice thermal conductivity", "of": {"temperature_K": 300}, "method": {"name": "the phonons' Boltzmann equation with three-phonon, four-phonon and isotope scattering, and wave-like tunnelling between branches, on forces from r²SCAN+rVV10", "program": "The DFT code, phono3py 4.13 and FourPhonon 1.3, with our own scripts for the force constants", "known_error": "In our test of r²SCAN near 300 K on 44 crystals that are bonded in three dimensions, it lay typically 13% above single crystals' measured values and 50% above polycrystals', and one in ten was off by a factor of 2."}, "notes": ["The crystal is taken as perfectly ordered, and any mixing of its elements on one kind of site, as in a solid solution, would usually lower the conductivity, and greatly if their masses differ widely.", "The conductivity is a mean over directions, for the perfect lattice as it is at 0 K, whether or not that survives to this temperature.", "The force constants were fitted to the forces in 128 randomly displaced supercells, with Born charges found by perturbation theory with r²SCAN.", "The strongest bonds set the cubic forces' share, which says little of a loosely held atom.", "The carriers' medians are weighted by the heat that each mode carries, and that of the free path needn't be the product of the other two. These medians follow whichever modes still carry the heat, so more scattering can raise them.", "The carriers' speed along a direction is only its part that way, and the figures that name no direction are of the mean.", "Branches are counted from the lowest at each wavevector.", "The phonons' mesh has 990 wavevectors, and a listed mode's share of the heat is that of all its equivalent wavevectors together. The modes nearest Γ also stand for the longer waves that the mesh misses, so their shares, and those of the lowest frequencies, depend on the mesh.", "Tunnelling between branches is in the conductivity, and is left out of the shares of the heat and of the medians.", "Wavevectors q are in the reciprocal axes of the conventional cell. After ≡ comes the shortest equivalent one.", "The values leave out spin–orbit coupling.", "The remaining notes are on the crystal's structure and ground state.", "The gap in r²SCAN+rVV10 is typically 20 to 30% too narrow, by our tests."], "structure": {"cell": {"a": 7.701, "b": 14.654, "c": 7.117}, "sites": [["Rb", "8j", 0.1701, 0.355, 0], ["Mg", "4a", 0, 0, 0.25], ["Te", "8j", 0.1963, 0.1063, 0]], "relaxed_in": "r²SCAN+rVV10", "starting_structure": "a calculated one, made by putting other elements into a structure from the Materials Project or the Crystallography Open Database and relaxing it with the learned potential PET-OMat"}, "values": {"conductivity_W_per_m_K": 0.79, "conductivity_by_axis_W_per_m_K": {"a": 0.66, "b": 0.54, "c": 1.2}, "isotopically_pure_conductivity_W_per_m_K": 0.8, "conductivity_in_100_nm_grains_W_per_m_K": 0.64, "conductivity_by_axis_within_one_100_nm_grain_W_per_m_K": {"a": 0.51, "b": 0.43, "c": 0.97}, "frequency_below_which_heat_is_carried_in_100_nm_grains_cm-1": {"50%": 30, "90%": 92}, "percent_of_heat_by_the_lowest_three_branches_in_100_nm_grains": 63, "lattice_thermal_diffusivity_mm2_per_s": 0.79, "isochoric_heat_capacity_MJ_per_m3_K": 1.0, "heat_carriers": {"median_free_path_nm": 12, "median_speed_km_per_s": 1.3, "median_lifetime_ps": 7.3, "percent_of_heat_capacity_that_carries_half_the_heat": 1.6}, "heat_carriers_along_the_best_direction": {"median_speed_km_per_s": 1.1, "median_lifetime_ps": 6.1, "percent_of_heat_capacity_that_carries_half_the_heat": 1.5}, "heat_carriers_along_the_worst_direction": {"median_speed_km_per_s": 0.9, "median_lifetime_ps": 7.3, "percent_of_heat_capacity_that_carries_half_the_heat": 0.5}, "frequency_below_which_heat_is_carried_cm-1": {"50%": 26, "90%": 84}, "percent_of_heat_by_frequency_cm-1": {"0 to 25": 48, "25 to 50": 29, "50 to 75": 10, "75 to 100": 6, "100 to 125": 2, "125 to 150": 0, "150 to 175": 0, "175 to 200": 0, "200 to 225": 0, "225 to 250": 3, "over 250": 2}, "percent_of_heat_by_branch": {"1": 23, "2": 24, "3": 24, "4": 4, "5": 2, "6": 2, "7 to 30": 21}, "modes_that_carry_the_most_heat": [{"branch": 3, "at": "q = (1/9, 1/5, 1/11)", "equivalent_wavevectors": 8, "frequency_cm-1": 20, "speed_km_per_s": 2.5, "lifetime_ps": 20, "percent_of_heat": 2.1}, {"branch": 2, "at": "q = (1/9, 0, 0)", "equivalent_wavevectors": 2, "frequency_cm-1": 7, "speed_km_per_s": 1.5, "lifetime_ps": 150, "percent_of_heat": 1.9}, {"branch": 3, "at": "q = (0, 1/5, 1/11)", "equivalent_wavevectors": 4, "frequency_cm-1": 16, "speed_km_per_s": 2.5, "lifetime_ps": 30, "percent_of_heat": 1.8}, {"branch": 2, "at": "q = (0, 0, 1/11)", "equivalent_wavevectors": 2, "frequency_cm-1": 6, "speed_km_per_s": 1.5, "lifetime_ps": 160, "percent_of_heat": 1.7}, {"branch": 3, "at": "q = (1/9, 0, 1/11)", "equivalent_wavevectors": 4, "frequency_cm-1": 18, "speed_km_per_s": 2.8, "lifetime_ps": 22, "percent_of_heat": 1.6}, {"branch": 1, "at": "q = (1/9, 1/5, 0)", "equivalent_wavevectors": 4, "frequency_cm-1": 8, "speed_km_per_s": 1.3, "lifetime_ps": 89, "percent_of_heat": 1.6}, {"branch": 3, "at": "q = (0, 0, 1/11)", "equivalent_wavevectors": 2, "frequency_cm-1": 14, "speed_km_per_s": 3.2, "lifetime_ps": 28, "percent_of_heat": 1.5}, {"branch": 1, "at": "q = (1/9, 0, 0)", "equivalent_wavevectors": 2, "frequency_cm-1": 6, "speed_km_per_s": 1.2, "lifetime_ps": 170, "percent_of_heat": 1.5}], "heat_capacity_weighted_anharmonic_linewidth_percent_of_frequency": 3.0, "cubic_forces_at_classical_thermal_displacements_percent_of_harmonic": 25, "four_phonon_percent_of_heat_carrying_phonons_scattering": 14, "tunnelling_percent_of_conductivity": 12}, "ground_state": {"method": "r²SCAN+rVV10", "program": "dft", "energy_above_hull_meV_per_atom": 0, "magnetic_order": "none"}, "notes_on_the_results": {"notes": ["The conductivity would be 16% higher without four-phonon scattering, and 1% lower in the relaxation-time approximation.", "Our own correction for the longest sound waves, which phono3py's mesh samples poorly, gives 9% of the conductivity.", "The grains' walls are taken to scatter every phonon. The conductivity in grains includes 0.09 W/(m K) of tunnelling, which was calculated again with the walls' scattering added to the modes' widths. The values by axis within one grain include tunnelling.", "Tunnelling isn't calculated again for the mean values without four-phonon scattering and with one isotope of each element, but is held at 0.09 W/(m K).", "By the fitted force constants, the lowest optical mode at Γ is 43 cm⁻¹, with 89% of its kinetic energy on Te and 11% on Rb; and the lowest mode of the waves that double the cell, at the zone-boundary point q = (0, 0, 1) ≡ (0, 1, 0), is 14 cm⁻¹, moving the atoms mostly along c, with 59% of its kinetic energy on Te and 35% on Rb. Under 40 cm⁻¹ the fit can be off by tens of cm⁻¹, and can hide a weak instability. A mode can be low because its atoms are heavy, so these shares needn't show which atom is held most loosely.", "A separate calculation of its harmonic spectrum, by frozen waves, found no imaginary mode at its own wavevectors."]}, "run_times": {"this_property": ["Drawing of randomly displaced supercells: 1 s on 4 vCPUs (Intel Xeon).", "r²SCAN+rVV10 single point, 130 runs: from 5 s (40 atoms, 4 k-points) to 47 s (50 atoms, 6 k-points) on 16 vCPUs, summing to 40 min.", "r²SCAN+rVV10 single point, 2 runs (30 atoms, 4 k-points): 18 to 29 s each on 4 vCPUs (Intel Xeon).", "r²SCAN DFPT permittivity and Born charges with their ground state (10 atoms, 48 k-points, further k-points of its own for the field's response): 46 s on 16 vCPUs (Intel Xeon).", "phono3py and FourPhonon, phonon Boltzmann transport with three-phonon scattering and randomly sampled four-phonon processes, after a fit of force constants to given forces (10 atoms, 990 three-phonon q-points): 3.4 min on 16 vCPUs (AMD EPYC).", "Together these used 12 vCPU-hours."]}}